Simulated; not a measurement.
{"step": "Hf(CH3)2Cp2* + H* → Hf(CH3)2(Cp)* + CpH*", "abbreviations": {"CpH": "cyclopentadiene, C5H6", "Cp": "cyclopentadienyl, C5H5"}, "face": "HfN(100)", "about": "Part of a network of reactions for the thermal atomic layer deposition of HfN on itself. The slab was cut from the crystal at rev-vdW-DF2's lattice (a = 4.529 Å), and is 6.9 Å thick, with its lowest 50% of atoms held and Hf and N outermost. In rev-vdW-DF2 it had the lowest surface energy of 6 endings with the film's own formula, of 6 low-index faces that aren't polar, each in its smallest cell. In rev-vdW-DF2's tests of this slab with Cl, CO and an adatom, a finer k-mesh than the energies' moved an energy of adsorption by up to 0.02 eV (1.1%), a wider cell (where the site was the same) by 0.01 eV (0.6%), and more held layers by 0.07 eV (3.0%), where the percentages are of those energies' mean size. Its low work function can bring the program's warning of density in the vacuum, but 7.5 Å more vacuum moved the energies of NH₃, NH₂ and Br by at most 0.001 eV (0.1% of their binding). Vibrations are taken on a rigid slab, so by the reduced mass the stretch of a bond to one of its N, other than H's, can be a quarter or more too low.", "method": "Plane-wave PAW DFT in our DFT code. rev-vdW-DF2 made the structures and vibrations, from starts that learned potentials proposed, and r²SCAN+rVV10, optB88-vdW and RPBE are single points on those structures. optB88-vdW is close kin to rev-vdW-DF2, so their agreement shows little, and RPBE has no dispersion, so it binds large fragments too weakly. A star marks what is adsorbed. Each fragment is alone in its cell on a clean face, where a film that grows is crowded and rough. Energies are electronic, with no zero-point energy unless they say so. The slab is Hf60N60, with its lowest 60 atoms held, in a cell of 1.54 nm² by 27.5 Å, with a dipole correction. Its k-mesh is 2×2 shifted for structures and 3×3 shifted for energies, which are extrapolated from a Gaussian smearing of 0.2 eV. Each energy had a search for lower electronic states. rev-vdW-DF2's also tested for a magnet, and the other methods have spin only where it found one. Wavenumbers are with the slab held still, so by the reduced mass the stretch of a bond to one of its atoms is too low, by up to about half where that atom is much the lighter. Reactants and products are each at their lowest found, and apart, from runs that aren't among those timed here. For a metal complex that any cycle doses, a whole silane, H2, O2, O3 and N2O, that is only among the forms in which it lands from the gas. Atoms count as bonded within 1.22 times the sum of their covalent radii plus 0.1 Å, and hollows of different stacking aren't told apart.", "search": "The learned potential PET-MAD began 64 scans, and refined the lowest. Another learned potential climbed from 32 copies of the lowest tops. DFT tried 1 of the lowest paths, and a lower one may exist. Moves between sites and conformers are taken to be faster than the step. One calculator jumped between all these structures, which is the likely cause of any warning on its trajectory's energy.", "known_errors": ["Against 15 barriers of small molecules on Ru, Rh, Ir and NiAl, derived from measurements (three are those of functionals that match molecular beams, one of them RPBE), the mean absolute error was 0.41 eV (46% of the mean size) in rev-vdW-DF2, 0.50 (55%) in r²SCAN+rVV10, 0.35 (39%) in optB88-vdW and 0.16 (18%) in RPBE. On average rev-vdW-DF2 put the 7 from the gas 0.56 eV (77%) too low, the 5 splittings on the surface 0.29 eV (31%) too low and the 3 recombinations 0.28 eV (22%) too high. In rev-vdW-DF2, 29 differences between them of over 0.2 eV (0.87 on average) were 58% off, and 86% had the right sign. So rev-vdW-DF2 missed our pass mark (0.2 eV and 25%, with differences under 50% off and 85% right in sign). RPBE met it. Trends between faces are barely tested. No measured case had a halogen, a precursor or a large ligand, or was on Mo or a silicide.", "In all 26 whole reactions that were checked against tabulated enthalpies (of metal halides, carbonyls and RuO₄), all four methods put the way from the gaseous precursor to the film too far uphill, by a mean 1.6 to 1.9 eV a molecule (47% to 57% of the mean size). Their spread doesn't show this error, and how it's shared among the steps is unknown.", "A random 162 steps were searched again on PET-MAD alone, about three times as hard and from another seed. In rev-vdW-DF2 its top was over 0.1 eV lower (about 14% of a typical barrier) in 24, and that much higher in 11. Only 10 of the lower ones were converged saddles that lead to the products, and those were at most 0.5 eV lower.", "As a test of the program alone, VASP made r²SCAN+rVV10 single points on the same structures for 1099 steps of smaller fragments without spin. Its barriers differed from our DFT code's by a mean 0.004 eV (0.6% of their mean size), and by at most 0.03."], "outcome": "The top is a saddle that was converged on DFT's forces, with a negative curvature along its mode. DFT relaxations from its two sides gave the structures before and after it. Those could stop at 0.05 eV/Å, so either may be a shelf and no true minimum. It's the highest point of a path of several stages, not all of which DFT followed.", "top_above_the_reactants_eV": {"rev-vdW-DF2": 1.33, "r²SCAN+rVV10": 1.24, "optB88-vdW": 1.39, "RPBE": 2.69, "range": "1.45 eV, 87% of their mean size (0.15 eV without RPBE)"}, "reaction_energy_eV": {"rev-vdW-DF2": -1.13, "r²SCAN+rVV10": -1.43, "optB88-vdW": -1.15, "RPBE": -0.11, "range": "1.32 eV, 138% of their mean size (0.30 eV without RPBE)", "signs": "agree"}, "rates": {"about": "By transition-state theory, at kT/h over the highest in free energy of the top and the two sides, with no tunnelling, diffusion or count of equivalent paths. Where two fragments meet, a constant is per site, and is to be multiplied by both coverages. The adsorbate's atoms vibrate harmonically on a rigid slab, with imaginary modes and those under 50 cm⁻¹ raised to that, which understates the entropy of what is loosely bound.", "°C": [200, 300, 400], "forward": {"rev-vdW-DF2_zero_point_change_to_the_top_eV": -0.09, "rev-vdW-DF2_prefactor_over_the_top_at_300_°C_per_s": "5.6e+10", "log10_rate_constant_per_s": {"rev-vdW-DF2": [-2.4, -0.1, 1.5], "r²SCAN+rVV10": [-1.5, 0.7, 2.2], "optB88-vdW": [-3.1, -0.7, 1.0], "RPBE": [-16.9, -12.1, -8.7], "range": [15.4, 12.8, 10.9], "range_without_RPBE": [1.6, 1.4, 1.2]}}, "backward": {"rev-vdW-DF2_zero_point_change_to_the_top_eV": -0.1, "rev-vdW-DF2_prefactor_over_the_top_at_300_°C_per_s": "2.5e+12", "log10_rate_constant_per_s": {"rev-vdW-DF2": [-12.8, -8.4, -5.3], "r²SCAN+rVV10": [-15.0, -10.2, -6.8], "optB88-vdW": [-13.8, -9.2, -5.9], "RPBE": [-16.5, -11.4, -7.9], "range": [3.7, 3.0, 2.6], "range_without_RPBE": [2.2, 1.8, 1.5]}}}, "in_rev-vdW-DF2": {"apart": {"Hf(CH3)2Cp2*": "C to 1 Hf (×2)", "H*": "H to 1 Hf", "Hf(CH3)2(Cp)*": "Hf to 4 Hf and 1 N; C to 1 Hf (×2); H to 1 Hf (×2)", "CpH*": "C to 1 Hf (×4); H to 1 Hf"}, "along_the_path": {"before": {"eV_against_the_top_on_the_structures_mesh": -2.0, "parting_Hf1–C28_Å": 2.48, "forming_C20–H30_Å": 3.07, "bonded": "Hf to 4 Hf and 1 N; C to 1 Hf (×4); H to 1 Hf (×3)"}, "top": {"eV_against_the_top_on_the_structures_mesh": 0.0, "parting_Hf1–C28_Å": 2.52, "forming_C20–H30_Å": 1.55, "bonded": "Hf to 4 Hf and 1 N; C to 1 Hf (×4); H to 1 Hf (×2); C to 2 Hf"}, "after": {"eV_against_the_top_on_the_structures_mesh": -1.13, "parting_Hf1–C28_Å": 2.47, "forming_C20–H30_Å": 1.11, "bonded": "Hf to 4 Hf and 1 N; C to 1 Hf (×4); H to 1 Hf"}}, "at_the_top": {"bonds_to_the_slab_Å": {"Hf1–N(s)": [2.24], "Hf1–Hf(s)": [3.22, 3.23, 3.24, 3.35], "C2–Hf(s)": [2.37], "C6–Hf(s)": [2.42], "C10–Hf(s)": [2.74], "H11–Hf(s)": [2.33], "C20–Hf(s)": [2.51], "H21–Hf(s)": [2.02], "C22–Hf(s)": [2.65, 2.73]}, "own_bonds_Å": {"Hf1–C2": 2.5, "Hf1–H5": 2.32, "Hf1–C6": 2.5, "Hf1–C10": 2.5, "Hf1–C12": 2.53, "C10–C12": 1.43, "Hf1–C14": 2.57, "C12–C14": 1.41, "Hf1–C16": 2.58, "C14–C16": 1.42, "Hf1–C18": 2.54, "C10–C18": 1.43, "C16–C18": 1.41, "C20–C22": 1.5, "C22–C24": 1.46, "C24–C26": 1.36, "Hf1–C28": 2.52, "C20–C28": 1.49, "C26–C28": 1.46}, "bader_charge_e": -1.26, "bader_charges_e": {"Hf1": 1.83, "C2": -0.6, "C6": -0.59, "C10": -0.3, "C12": -0.13, "C14": -0.13, "C16": -0.13, "C18": -0.13, "C20": -0.16, "C22": -0.3, "C24": -0.06, "C26": -0.07, "C28": -0.27}, "work_function_eV": {"clean": 2.87, "with_it": 3.1}, "d_band_centre_of_the_bonded_atoms_when_clean_eV": 1.44, "largest_move_of_a_slab_atom_Å": 0.2, "wavenumbers_cm-1": "1245i 61 62 79 85 112 128 133 138 164 184 204 215 223 227 240 263 279 300 307 328 345 362 383 447 466 523 568 584 590 594 610 677 695 763 781 785 790 809 817 827 829 841 846 866 884 937 959 976 1002 1010 1039 1041 1054 1073 1081 1119 1168 1175 1190 1233 1233 1260 1333 1341 1355 1358 1371 1384 1401 1416 1419 1495 1504 2757 2802 2848 2863 2908 2938 2939 2961 3032 3048 3078 3101 3123 3134 3142 3148", "structure_Å": "Hf1 0.00 0.00 2.31; C2 -1.67 -1.86 2.36; H3 -2.75 -1.82 2.15; H4 -1.41 -2.90 2.63; H5 -1.63 -1.30 3.32; C6 0.86 2.34 2.39; H7 0.16 3.19 2.32; H8 1.88 2.74 2.19; H9 0.92 2.11 3.46; C10 2.14 -1.23 2.68; H11 2.91 -1.61 1.99; C12 1.14 -2.04 3.30; H13 0.82 -3.02 2.95; C14 0.63 -1.33 4.42; H15 -0.16 -1.67 5.08; C16 1.33 -0.10 4.51; H17 1.17 0.67 5.27; C18 2.27 -0.04 3.46; H19 2.96 0.78 3.25; C20 -2.39 1.95 2.36; H21 -1.64 2.28 1.61; C22 -3.65 1.16 2.17; H23 -4.54 1.78 1.92; C24 -3.83 0.42 3.43; H25 -4.74 -0.13 3.67; C26 -2.74 0.57 4.24; H27 -2.63 0.13 5.23; C28 -1.72 1.36 3.56; H29 -1.06 1.99 4.17; H30 -2.78 3.45 2.23; Hf(s) -1.24 -1.90 0.03; Hf(s) 1.89 -1.13 -0.05; Hf(s) -2.13 1.17 0.00; Hf(s) 1.10 1.99 0.01; N(s) -0.10 0.06 0.07; Hf(s) -5.09 0.46 -0.04"}}, "notes": ["Hf(CH3)2Cp2* is taken as it lands from the gas, with no full bond from its Hf to the slab. A form with one may be much lower, and may be the one in which it lands on another face.", "Whatever has over nine atoms other than H is in a wider cell than the rest. Each energy is taken against its own cell's clean slab."], "notes_on_the_results": {"doubts": ["The minimum just before the top, with the reactants side by side, lies 0.67 eV below them apart, so the barrier from there is that much higher."]}, "run_times": ["a search for a fragment's poses with the learned potential PET-MAD (149 atoms): 1,590 s on 16 vCPUs (Intel Xeon).", "a search for a step's saddles with the learned potential PET-MAD (150 atoms): 9,624 s on 16 vCPUs (Intel Xeon).", "rev-vdW-DF2 search for a saddle and its ends in our DFT code, with the learned potential PET-MAD choosing the steps (150 atoms): 3,505 s on 16 vCPUs (Intel Xeon).", "rev-vdW-DF2 relaxation of a slab in our DFT code (120 atoms): 125 s on 16 vCPUs (AMD EPYC).", "a run of our DFT code that needed more memory, 2 runs (120 to 150 atoms): 295 to 345 s each on 16 vCPUs (AMD EPYC).", "rev-vdW-DF2 single point on a slab in our DFT code, with a search for lower electronic states, 2 runs (120 to 150 atoms): 592 to 1,102 s each on 32 vCPUs (AMD EPYC, Intel Xeon).", "r²SCAN+rVV10 single point on a slab in our DFT code, with a search for lower electronic states, 2 runs (120 to 150 atoms): 994 to 1,625 s each on 16 vCPUs (Intel Xeon).", "optB88-vdW single point on a slab in our DFT code, with a search for lower electronic states, 2 runs (120 to 150 atoms): 258 to 323 s each on 16 vCPUs (AMD EPYC, Intel Xeon).", "RPBE single point on a slab in our DFT code, with a search for lower electronic states, 2 runs (120 to 150 atoms): 226 to 227 s each on 16 vCPUs (Intel Xeon).", "rev-vdW-DF2 single point on a slab in our DFT code, with a search for lower electronic states (120 atoms): 122 s on 16 vCPUs (AMD EPYC).", "searches for saddles and their ends with a learned potential, and not DFT (150 atoms): 46 s on one shared H100.", "rev-vdW-DF2 force constants of an adsorbate by finite differences in our DFT code, 5 runs (150 atoms): 2,146 to 3,569 s each on 16 vCPUs (AMD EPYC, Intel Xeon)."]}